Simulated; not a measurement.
{"formula": "Ta2Nb3Al", "space_group": "Cmmm", "property": "relaxed structure and formation energy", "method": {"name": "r²SCAN", "program": "dft", "known_error": "On alloys and other crystals with few anions or none in our tests, it missed measured formation enthalpies by 0.05 eV per atom and volumes by 1.5% on average. Its competing phases and elements may have used any of our builds. Put on one zero, their energies agreed within 0.13 meV per atom in nine of ten, but about one magnetic run in fifty ended in another state."}, "notes": ["A learned potential took the relaxation's first steps, and DFT finished it. No distortion of lower symmetry was looked for, except any that an order of spins or orbitals brings, so the crystal may be unstable against one.", "The values with spin–orbit coupling rest on a further run, with no atom moved. All the others leave it out.", "The hull is built from a list of measured and predicted phases of these elements, in the same method. Most of those were relaxed by a learned potential and then loosely by DFT, which in a few left the potential's cell as it was.", "In our tests the cohesive energies of 22 transition metals missed by 0.4 eV per atom on average, and a compound carries its elements' errors in proportion.", "The states at the Fermi level are averaged over about 0.1 eV.", "A label such as Nb1 counts that element's sites, in the structure's order.", "The formation energy is relative to bcc Ta, bcc Nb and fcc Al.", "Our list of phases has no other structure of this formula, so none was compared."], "values": {"formation_energy_eV_per_atom": -0.106, "energy_above_hull_meV_per_atom": 73, "cohesive_energy_eV_per_atom": 6.57, "band_gap_eV": 0.0, "states_at_fermi_level_per_eV_per_atom": 1.01, "unenhanced_sommerfeld_coefficient_mJ_per_K2_per_mol_of_atoms": 2.39, "density_g_per_cm3": 10.46, "volume_Å3_per_atom": 17.67, "magnetic_order": "none", "formation_energy_with_spin_orbit_eV_per_atom": -0.108, "band_gap_with_spin_orbit_eV": 0.0, "states_at_fermi_level_with_spin_orbit_per_eV_per_atom": 1.03, "dimensions_of_bonding": 3, "is_polar": false, "nearest_neighbours_Å": {"Ta–Nb": 2.8, "Nb–Al": 2.84}, "neighbours": {"Ta": "8 Nb (2 at 2.80, 4 at 2.84 and 2 at 2.89 Å), 2 Al at 3.16 Å and 4 Ta (2 at 3.31 and 2 at 3.43 Å)", "Nb1": "4 Ta at 2.80 Å, 4 Al at 2.84 Å and 6 Nb (4 at 3.22 and 2 at 3.43 Å)", "Nb2": "6 Ta (4 at 2.84 and 2 at 2.89 Å), 2 Al at 2.87 Å and 6 Nb (2 at 3.18, 2 at 3.22 and 2 at 3.43 Å)", "Al": "8 Nb (4 at 2.84 and 4 at 2.87 Å) and 4 Ta at 3.16 Å"}, "shortest_distances_of_other_pairs_Å": {"Al–Al": 3.43}, "lowest_mixture_of_other_formulas": [{"formula": "Ta9Nb5Al2", "space_group": "P1", "share_of_atoms": 0.533, "formation_energy_eV_per_atom": -0.139, "structure_is_from": "our own calculations"}, {"formula": "TaNb6Al", "space_group": "Pm-3", "share_of_atoms": 0.267, "formation_energy_eV_per_atom": -0.133, "structure_is_from": "Alexandria"}, {"formula": "Nb2Al", "space_group": "P4_2/mnm", "share_of_atoms": 0.2, "formation_energy_eV_per_atom": -0.349, "structure_is_from": "the Materials Project"}], "energy_above_that_mixture_meV_per_atom": 73}, "structure": {"cell": {"a": 4.514, "b": 13.678, "c": 3.434}, "sites": [["Ta", "4i", 0, 0.3383, 0], ["Nb", "2c", 0.5, 0, 0.5], ["Nb", "4j", 0, 0.1679, 0.5], ["Al", "2a", 0, 0, 0]], "relaxed_in": "r²SCAN", "before_relaxation": {"source": "a calculated one from the Alexandria database", "space_group": "Cmmm", "cell": {"a": 4.527, "b": 13.748, "c": 3.444}, "sites": [["Ta", "4i", 0, 0.338, 0], ["Nb", "2c", 0.5, 0, 0.5], ["Nb", "4j", 0, 0.1682, 0.5], ["Al", "2a", 0, 0, 0]]}}, "notes_on_the_results": {"notes": ["No lower state came from starting with parallel or opposed spins."]}, "run_times": {"relaxation_and_ground_state": ["The learned potential PET-MAD, first guess at the structure, which DFT may not use (6 atoms): 10 s on 4 vCPUs (AMD EPYC).", "r²SCAN single point, 17 runs: from 11 s (6 atoms, 288 k-points, spin-polarised, light settings) to 30 s (12 atoms, 144 k-points, spin-polarised, light settings) on 4 vCPUs (Intel Xeon), summing to 5.6 min.", "r²SCAN relaxation (6 atoms, 336 k-points, 5 steps): 21 s on 4 vCPUs (Intel Xeon).", "r²SCAN relaxation (6 atoms, 864 k-points, 5 steps): 7 s on 16 vCPUs (AMD EPYC).", "r²SCAN single point with band energies (6 atoms, 384 k-points, bands at 318 k-points): 5 s on 16 vCPUs (AMD EPYC).", "r²SCAN single point with density of states (6 atoms, 243 k-points, 1,944-point k-mesh for the density of states): 18 s on 4 vCPUs (Intel Xeon).", "r²SCAN+SOC single point with density of states (6 atoms, 243 k-points, 1,944-point k-mesh for the density of states): 14 s on 16 vCPUs (AMD EPYC).", "Together these used 33 vCPU-minutes."]}}